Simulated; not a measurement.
{"formula": "RbPd2O3", "space_group": "R-3m", "property": "Bader charges", "method": {"name": "r²SCAN, with Bader's analysis of the density", "program": "our DFT code", "known_error": "In our tests on over 100 crystals, our DFT code's and VASP's mean charges of an element differed by 0.01 e in the median, and by about 0.3 e at most, in perchlorates, where our DFT code's match a calculation with all the electrons."}, "notes": ["Sites are numbered by element in the order of the structure's list, and are given only where an element's atoms differ by 0.05 e or more.", "A Bader charge is not an oxidation state: in a salt it's usually smaller, and in an alloy it also counts how the atoms share the space.", "Our own script averages the atoms' charges, and gives any maximum of the density on a bond between two like atoms of a non-metal or metalloid to those atoms."], "caution": "The crystal's structure or ground state is in some doubt; see the notes after the results.", "values": {"mean_charges_e": {"Rb": 0.87, "Pd": 0.97, "O": -0.94}, "charges_of_unlike_sites_e": {"Pd1": 1.41, "Pd2": 0.83}, "mean_basin_volumes_Å3": {"Rb": 25.1, "Pd": 17.2, "O": 12.6}}, "structure": {"cell": {"a": 6.157, "c": 19.263}, "sites": [["Rb", "6c", 0, 0, 0.1703], ["Pd", "3a", 0, 0, 0], ["Pd", "9e", 0.5, 0, 0], ["O", "18h", 0.1666, 0.8334, 0.7181]], "relaxed_in": "r²SCAN", "starting_structure": "a calculated one, made by putting other elements into a structure from the Materials Project or the Crystallography Open Database and relaxing it with the learned potential PET-OMat"}, "ground_state": {"method": "r²SCAN", "program": "our DFT code", "energy_above_hull_meV_per_atom": 0, "magnetic_order": "none"}, "notes_on_the_results": {"notes": ["The basins leave out 8% of the cell, where the density is under 0.001 electrons per bohr³.", "The remaining notes are on the crystal's structure and ground state.", "In our tests on compounds of Rh, Ir, Pd, Pt or Au with oxygen or a halogen, so narrow a gap in r²SCAN was typically 45 to 65% narrower than HSE06's, which may itself be too wide."]}, "run_times": {"this_property": ["Our DFT code, r²SCAN single point with Bader charges (12 atoms, 200 k-points): 22 s on 4 vCPUs (Intel Xeon)."]}}